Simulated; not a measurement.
{"formula": "C20H14N2O2", "space_group": "P-1", "property": "relaxed structure and formation energy", "method": {"name": "r²SCAN+rVV10", "program": "dft", "known_error": "On molecular and organic crystals with hydrogen in our tests, none with a Hubbard U, it put 14 formation energies 0.1 eV per atom below their measured enthalpies, and made volumes 5% too small, on average. Its competing phases and elements may have used any of our builds. Put on one zero, their energies agreed within 0.13 meV per atom in nine of ten, but about one magnetic run in fifty ended in another state."}, "notes": ["The hull is built from a list of measured and predicted phases of these elements, in the same method. Most of those were relaxed by a learned potential and then loosely by DFT, which in a few left the potential's cell as it was.", "The formation energy leaves out zero-point energy, which matters with so much hydrogen.", "The cohesive energy is relative to free atoms, and not to free molecules.", "An organic compound can lie far above the hull and still keep, since its bonds change only over high barriers.", "The groups are judged by their atoms' distances, and leave out bonds to metals.", "A label such as C1 counts that element's sites, in the structure's order.", "The formation energy is relative to graphite, H₂ molecules, O₂ molecules and N₂ molecules.", "Our list of phases has no other structure of this formula, so none was compared."], "caution": "Some of these results are doubtful; see the notes after them.", "values": {"formation_energy_eV_per_atom": -0.077, "energy_above_hull_meV_per_atom": 206, "cohesive_energy_eV_per_atom": 5.4, "band_gap_eV": 1.96, "gap_is_direct": false, "least_direct_gap_eV": 2.14, "density_g_per_cm3": 1.49, "volume_Å3_per_atom": 9.25, "magnetic_order": "none", "covalent_groups_of_non_metals_per_formula_unit": {"C20H14N2O2": 1}, "dimensions_of_bonding": 0, "is_polar": false, "nearest_neighbours_Å": {"H–O": 1.0, "C–H": 1.08, "C–N": 1.32, "C–O": 1.34, "C–C": 1.37}, "neighbours": {"C1, C3, C9 and C11": "1 N at 1.32 to 1.35 Å and 2 C at 1.41 to 1.46 Å", "C2 and C16": "3 C at 1.40 to 1.46 Å", "C4, C5, C6, C7, C8, C10, C12, C13, C14, C17, C18 and C20": "1 H at 1.08 Å and 2 C at 1.37 to 1.41 Å (C–C–C 119 to 122°)", "C15 and C19": "1 O at 1.34 Å and 2 C at 1.40 to 1.42 Å", "H1, H2, H3, H4, H5, H6, H7, H8, H9, H11, H12 and H13": "1 C at 1.08 Å", "H10 and H14": "1 O at 1.00 Å, facing 1 N at 1.65 to 1.69 Å (O–H···N 148 to 149°)", "O1 and O2": "1 H at 1.00 Å and 1 C at 1.34 Å", "N1 and N2": "2 C at 1.32 to 1.35 Å (120° apart)"}, "lowest_mixture_of_other_formulas": [{"formula": "C", "share_of_atoms": 0.5}, {"formula": "NH3·H2O", "space_group": "Pbca", "share_of_atoms": 0.368, "formation_energy_eV_per_atom": -0.675}, {"formula": "CH4", "space_group": "I-43m", "share_of_atoms": 0.132, "formation_energy_eV_per_atom": -0.258, "structure_is_from": "the Materials Project"}], "energy_above_that_mixture_meV_per_atom": 206}, "measured": ["Measured at 110 K: a = 5.943 Å, b = 8.686 Å, c = 14.988 Å, α = 74.25°, β = 81.05° and γ = 83.61° (Journal of Organic Chemistry, 2004; COD 4020785). The relaxed volume is 4.2% smaller. In the measured cell, the relaxed fractional coordinates put every atom but H within 0.09 Å of its measured place, and every H within 0.24 Å. A measured place of H is often rough, above all where it was found with X-rays, which hardly see H and put it too near the atom that it is bonded to.", "Measured: volume 9.74 Å³/atom (293 K, diffraction)."], "structure": {"cell": {"a": 5.79, "b": 8.641, "c": 14.872, "alpha": 74.18, "beta": 80.84, "gamma": 81.81}, "sites": [["C", "2i", 0.0065, 0.2433, 0.3173], ["C", "2i", 0.0254, 0.8387, 0.7533], ["C", "2i", 0.0552, 0.7647, 0.5233], ["C", "2i", 0.0635, 0.0219, 0.8786], ["C", "2i", 0.0952, 0.2975, 0.6312], ["C", "2i", 0.1114, 0.778, 0.358], ["C", "2i", 0.1157, 0.505, 0.1361], ["C", "2i", 0.1424, 0.0494, 0.1144], ["C", "2i", 0.148, 0.3171, 0.465], ["C", "2i", 0.1588, 0.1403, 0.1761], ["C", "2i", 0.173, 0.361, 0.3027], ["C", "2i", 0.1853, 0.8109, 0.4336], ["C", "2i", 0.1838, 0.6095, 0.0504], ["C", "2i", 0.2246, 0.3434, 0.5443], ["C", "2i", 0.2288, 0.9181, 0.7445], ["C", "2i", 0.251, 0.4678, 0.2112], ["C", "2i", 0.2479, 1.005, 0.8093], ["C", "2i", 0.3926, 0.6803, 0.0374], ["C", "2i", 0.4557, 0.548, 0.1982], ["C", "2i", 0.4736, 0.3493, 0.8894], ["H", "2i", 0.0478, 0.5481, 0.8533], ["H", "2i", 0.0757, 0.095, 0.9261], ["H", "2i", 0.0748, 0.6371, -0.0059], ["H", "2i", 0.1509, 0.3216, 0.6918], ["H", "2i", 0.2103, 0.8127, 0.2886], ["H", "2i", 0.2901, 0.0308, 0.0623], ["H", "2i", 0.3198, 0.1931, 0.1723], ["H", "2i", 0.3393, 0.8742, 0.4252], ["H", "2i", 0.3132, 0.293, 0.8974], ["H", "2i", 0.3393, 0.8782, 0.6265], ["H", "2i", 0.3814, 0.4043, 0.5348], ["H", "2i", 0.4048, 0.0656, 0.8002], ["H", "2i", 0.4481, 0.7608, 0.9699], ["H", "2i", 0.5105, 0.5276, 0.6731], ["O", "2i", 0.4129, 0.4714, 0.7319], ["O", "2i", 0.4048, 0.9165, 0.674], ["N", "2i", 0.1132, 0.805, 0.5981], ["N", "2i", 0.2521, 0.3814, 0.3771]], "relaxed_in": "r²SCAN+rVV10", "before_relaxation": {"source": "a measured one from the Crystallography Open Database", "space_group": "P-1", "cell": {"a": 5.943, "b": 8.686, "c": 14.988, "alpha": 74.25, "beta": 81.05, "gamma": 83.61}, "sites": [["C", "2i", 0.0039, 0.2441, 0.3188], ["C", "2i", 0.0307, 0.8377, 0.7522], ["C", "2i", 0.0537, 0.7649, 0.5226], ["C", "2i", 0.0724, 0.0188, 0.8767], ["C", "2i", 0.0952, 0.298, 0.6302], ["C", "2i", 0.108, 0.7788, 0.3587], ["C", "2i", 0.1158, 0.5069, 0.1386], ["C", "2i", 0.1315, 0.0502, 0.1179], ["C", "2i", 0.1431, 0.3193, 0.4653], ["C", "2i", 0.1507, 0.1398, 0.1794], ["C", "2i", 0.1705, 0.3621, 0.304], ["C", "2i", 0.1812, 0.8121, 0.4332], ["C", "2i", 0.1858, 0.6099, 0.0529], ["C", "2i", 0.2205, 0.3461, 0.5439], ["C", "2i", 0.2327, 0.9137, 0.7455], ["C", "2i", 0.2514, 0.4683, 0.2115], ["C", "2i", 0.2532, 1, 0.8097], ["C", "2i", 0.3933, 0.6774, 0.0381], ["C", "2i", 0.4567, 0.5443, 0.1967], ["C", "2i", 0.4731, 0.3546, 0.8901], ["H", "2i", 0.027, 0.5386, 0.8518], ["H", "2i", 0.0872, 0.0792, 0.9194], ["H", "2i", 0.0918, 0.6342, 0.0043], ["H", "2i", 0.1459, 0.3165, 0.6832], ["H", "2i", 0.1954, 0.8078, 0.2987], ["H", "2i", 0.2565, 0.0358, 0.0722], ["H", "2i", 0.2898, 0.1871, 0.1753], ["H", "2i", 0.3163, 0.8664, 0.4248], ["H", "2i", 0.3319, 0.3069, 0.9003], ["H", "2i", 0.356, 0.878, 0.6316], ["H", "2i", 0.358, 0.3969, 0.5371], ["H", "2i", 0.3925, 0.0459, 0.8073], ["H", "2i", 0.444, 0.7456, 0.9788], ["H", "2i", 0.49, 0.526, 0.6748], ["O", "2i", 0.4079, 0.477, 0.735], ["O", "2i", 0.4115, 0.9087, 0.6776], ["N", "2i", 0.1134, 0.8059, 0.5972], ["N", "2i", 0.2483, 0.3843, 0.3773]]}}, "notes_on_the_results": {"notes": ["DFT reaches this structure both by itself and after a learned potential has taken the relaxation's first steps. No distortion of lower symmetry was looked for, except any that an order of spins or orbitals brings, so the crystal may be unstable against one.", "The strongest bonds, judged by their lengths, form separate C₂₀H₁₄O₂N₂ groups, and the shortest contact between those is H–H at 2.23 Å. Between atoms other than H it is C–O at 3.16 Å.", "No moments survive from a start with parallel spins.", "The band gap is indirect, from the zone-boundary point k = (0, 0.5, 0) to the zone-boundary point k = (0.5, 0, 0). The least direct gap lies at a point near k = (0.27, −0.23, 0.18). Here k is in the reciprocal axes of the conventional cell.", "In our tests on crystals of molecules, so narrow a gap in r²SCAN+rVV10 was typically 25 to 40% narrower than HSE06's, which may itself be too narrow."]}, "run_times": {"relaxation_and_ground_state": ["The learned potential PET-MAD, first guess at the structure, which DFT may not use (76 atoms): 30 s on 4 vCPUs (Intel Xeon).", "r²SCAN+rVV10 single point, 2 runs (76 atoms, 18 k-points, spin-polarised): 25 to 27 s each on 16 vCPUs (Intel Xeon).", "r²SCAN+rVV10 relaxation, 3 runs (76 atoms): from 23 s (12 k-points, 11 steps) to 58 s (18 k-points, 14 steps) on 16 vCPUs (Intel Xeon), summing to 1.9 min.", "r²SCAN+rVV10 single point with band energies, 2 runs (76 atoms, 18 k-points): 32 s (bands at 45 k-points) and 37 s (bands at 70 k-points) on 16 vCPUs (Intel Xeon).", "Together these used 65 vCPU-minutes."]}}